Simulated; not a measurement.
{"formula": "MnPt2Ag", "space_group": "P4/mmm", "property": "relaxed structure and formation energy", "method": {"name": "r²SCAN", "program": "our DFT code", "known_error": "On magnetic metals in our tests, it missed measured formation enthalpies by 0.08 eV per atom and volumes by 2% on average. Its competing phases and elements may have used any of our builds. Put on one zero, their energies agreed within 0.13 meV per atom in nine of ten, but about one magnetic run in fifty ended in another state."}, "notes": ["A learned potential took the relaxation's first steps, and DFT finished it. No distortion of lower symmetry was looked for, except any that an order of spins or orbitals brings, so the crystal may be unstable against one.", "The values with spin–orbit coupling rest on a further run, with no atom moved and the spins started along c. All the others leave it out. In our tests on six compounds, our DFT code and VASP differed by 0.01 eV per atom on average in the coupling's effect on the formation energy.", "The hull is built from a list of measured and predicted phases of these elements, in the same method. Most of those were relaxed by a learned potential and then loosely by DFT, which in a few left the potential's cell as it was.", "In our tests the cohesive energies of 22 transition metals missed by 0.4 eV per atom on average, and a compound carries its elements' errors in proportion.", "The states at the Fermi level are averaged over about 0.1 eV.", "The formation energy is relative to antiferromagnetic δ-Mn (lower in r²SCAN than its usual form), fcc Pt and fcc Ag.", "Our list of phases has no other structure of this formula, so none was compared.", "r²SCAN can give a metal moments that are too large, or that the real one lacks, and can choose the wrong order."], "caution": "Some of these results are doubtful; see the notes after them.", "structure": {"cell": {"a": 2.823, "c": 7.753}, "sites": [["Mn", "1a", 0, 0, 0], ["Pt", "2h", 0.5, 0.5, 0.2299], ["Ag", "1b", 0, 0, 0.5]], "relaxed_in": "r²SCAN", "before_relaxation": {"source": "a calculated one from the Alexandria database", "space_group": "P4/mmm", "cell": {"a": 2.846, "c": 7.803}, "sites": [["Mn", "1a", 0, 0, 0], ["Pt", "2h", 0.5, 0.5, 0.2275], ["Ag", "1b", 0, 0, 0.5]]}}, "values": {"formation_energy_eV_per_atom": -0.409, "energy_above_hull_meV_per_atom": 41, "cohesive_energy_eV_per_atom": 4.77, "band_gap_eV": 0.0, "states_at_fermi_level_per_eV_per_atom": 0.4, "unenhanced_sommerfeld_coefficient_mJ_per_K2_per_mol_of_atoms": 0.95, "density_g_per_cm3": 14.86, "volume_Å3_per_atom": 15.45, "magnetic_order": "antiferromagnetic", "kind_of_order_is_decided_in_this_method": true, "net_moment_μB_per_formula_unit": 0.0, "formation_energy_with_spin_orbit_eV_per_atom": -0.383, "band_gap_with_spin_orbit_eV": 0.0, "states_at_fermi_level_with_spin_orbit_per_eV_per_atom": 0.41, "dimensions_of_bonding": 3, "is_polar": false, "nearest_neighbours_Å": {"Mn–Pt": 2.68, "Ag–Ag": 2.82}, "neighbours": {"Mn": "8 Pt at 2.68 Å and 4 Mn at 2.82 Å [cuboctahedron]", "Pt": "4 Mn at 2.68 Å, 4 Pt at 2.82 Å and 4 Ag at 2.89 Å [cuboctahedron]", "Ag": "4 Ag at 2.82 Å and 8 Pt at 2.89 Å [cuboctahedron]"}, "shortest_distances_of_other_pairs_Å": {"Mn–Ag": 3.88}, "lowest_mixture_of_other_formulas": [{"formula": "Mn3Pt5", "space_group": "Cmmm", "share_of_atoms": 0.5, "formation_energy_eV_per_atom": -0.642, "structure_is_by_analogy": true}, {"formula": "MnPt3", "space_group": "Pm-3m", "share_of_atoms": 0.25, "formation_energy_eV_per_atom": -0.515, "structure_is_from": "the Materials Project"}, {"formula": "Ag", "share_of_atoms": 0.25}], "energy_above_that_mixture_meV_per_atom": 41}, "notes_on_the_results": {"notes": ["A non-collinear magnetic order, of which none was calculated, is likely to be lower.", "In its magnetic order, a distortion shifts atoms by up to 0.03 Å, which is averaged out in the structure that is given."]}, "run_times": {"relaxation_and_ground_state": ["The learned potential PET-OMat, first guess at the structure, which DFT may not use (4 atoms): 9 s on 4 vCPUs (AMD EPYC).", "Our DFT code, r²SCAN single point, 15 runs (spin-polarised): from 7 s (4 atoms, 128 k-points) to 36 s (8 atoms, 810 k-points) on 4 vCPUs, summing to 4.1 min.", "Our DFT code, r²SCAN single point, 7 runs (16 atoms, spin-polarised): from 11 s (250 k-points, light settings) to 37 s (256 k-points, light settings) on 16 vCPUs, summing to 2.6 min.", "Our DFT code, r²SCAN relaxation (4 atoms, 588 k-points, spin-polarised, 5 steps): 22 s on 4 vCPUs (Intel Xeon).", "Our DFT code, r²SCAN relaxation, 4 runs (spin-polarised): from 9 s (8 atoms, 294 k-points, 6 steps) to 88 s (16 atoms, 480 k-points, 6 steps) on 16 vCPUs, summing to 2.8 min.", "Our DFT code, r²SCAN single point with band energies (16 atoms, 480 k-points, bands at 160 k-points, spin-polarised): 79 s on 16 vCPUs (Intel Xeon).", "Our DFT code, r²SCAN single point with density of states (16 atoms, 81 k-points, 648-point k-mesh for the density of states, spin-polarised): 35 s on 16 vCPUs (Intel Xeon).", "Our DFT code, r²SCAN+SOC single point with density of states (16 atoms, 81 k-points, 648-point k-mesh for the density of states): 59 s on 16 vCPUs (AMD EPYC).", "Together these used 2.5 vCPU-hours."]}}